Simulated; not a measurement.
{"formula": "BaSrO2", "space_group": "R-3m", "property": "electric field gradients and quadrupole couplings", "method": {"name": "r²SCAN", "program": "dft", "known_error": "In our tests on 74 crystals, 83 quadrupole couplings of various elements lay typically 10% from the measured ones, and within 25% four times in five, though small ones can be far off."}, "notes": ["The gradients are for atoms at rest. Vzz is the tensor's principal value of largest size. A coupling is the size of eQVzz/h, for the isotope's tabulated quadrupole moment Q (Stone, IAEA, INDC(NDS)-0833, 2021).", "The remaining notes are on the crystal's structure and ground state.", "The gap in r²SCAN is typically 20 to 30% too narrow, by our tests."], "caution": "The crystal's structure or ground state is in some doubt; see the notes after the results.", "structure": {"cell": {"a": 3.775, "c": 18.621}, "sites": [["Ba", "3a", 0, 0, 0], ["Sr", "3b", 0, 0, 0.5], ["O", "6c", 0, 0, 0.2448]], "relaxed_in": "r²SCAN", "starting_structure": "a calculated one from the Materials Project"}, "values": {"sites": {"Ba": {"Vzz_1e21_V_per_m2": -7.03, "asymmetry": 0.0, "isotope": "137Ba", "quadrupole_coupling_size_MHz": 40.1, "highest_NQR_line_MHz": 20.1}, "Sr": {"Vzz_1e21_V_per_m2": 2.73, "asymmetry": 0.0, "isotope": "87Sr", "quadrupole_coupling_size_MHz": 20.1, "highest_NQR_line_MHz": 3.35}, "O": {"Vzz_1e21_V_per_m2": -0.079, "asymmetry": 0.0, "Vzz_axis": "along c", "isotope": "17O", "quadrupole_coupling_size_MHz": 0.049, "highest_NQR_line_MHz": 0.015}}}, "ground_state": {"method": "r²SCAN", "program": "dft", "energy_above_hull_meV_per_atom": 23, "magnetic_order": "none"}, "notes_on_the_results": {"notes": ["By Löwdin's projections, O's p orbital along the axis of Vzz holds 1.67 electrons, and the two across it 1.67 each on average. These counts move charge from anions to cations, so they compare only between sites with like neighbours, and to about 0.03 electron. In our tests an imbalance of under 0.2 electron followed the gradient poorly.", "The remaining notes are on the crystal's structure and ground state.", "Learned potentials relaxed some other structures of this formula and put them higher, and DFT didn't calculate them, so one may still be lower."]}, "run_times": {"this_property": ["r²SCAN single point with electric field gradients (4 atoms, 500 k-points): 4 s on 4 vCPUs (AMD EPYC).", "r²SCAN single point (4 atoms, 500 k-points): 4 s on 4 vCPUs (AMD EPYC).", "Together these used 32 vCPU-seconds."]}}